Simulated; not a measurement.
{"formula": "La4Bi2AsS", "space_group": "Imma", "property": "relaxed structure and formation energy", "method": {"name": "r²SCAN+rVV10", "program": "dft"}, "notes": ["A learned potential took the relaxation's first steps, and DFT finished it. No distortion of lower symmetry was looked for, except any that an order of spins or orbitals brings, so the crystal may be unstable against one.", "The values with spin–orbit coupling rest on a further run, with no atom moved. All the others leave it out.", "The hull is built from a list of measured and predicted phases of these elements, in the same method. Most of those were relaxed by a learned potential and then loosely by DFT, which in a few left the potential's cell as it was.", "Without spin–orbit coupling, which lowers free atoms of Tl, Pb, Bi and Po, the cohesive energy is too high.", "The states at the Fermi level are averaged over about 0.1 eV.", "A label such as La1 counts that element's sites, in the structure's order.", "Our list of phases has no other structure of this formula, so none was compared."], "structure": {"cell": {"a": 8.919, "b": 8.984, "c": 12.64}, "sites": [["La", "8h", 0, 0.0142, 0.7429], ["La", "8i", 0.2359, 0.25, 0.5072], ["Bi", "4a", 0, 0, 0], ["Bi", "4c", 0.25, 0.25, 0.25], ["As", "4d", 0.25, 0.25, 0.75], ["S", "4b", 0, 0, 0.5]], "relaxed_in": "r²SCAN+rVV10", "before_relaxation": {"source": "a calculated one from the Alexandria database", "space_group": "Imma", "cell": {"a": 8.96, "b": 9.007, "c": 12.694}, "sites": [["La", "8h", 0, 0.015, 0.7421], ["La", "8i", 0.2348, 0.25, 0.5077], ["Bi", "4a", 0, 0, 0], ["Bi", "4c", 0.25, 0.25, 0.25], ["As", "4d", 0.25, 0.25, 0.75], ["S", "4b", 0, 0, 0.5]]}}, "values": {"formation_energy_eV_per_atom": -1.693, "energy_above_hull_meV_per_atom": 48, "cohesive_energy_eV_per_atom": 5.21, "band_gap_eV": 0.0, "states_at_fermi_level_per_eV_per_atom": 0.36, "unenhanced_sommerfeld_coefficient_mJ_per_K2_per_mol_of_atoms": 0.85, "density_g_per_cm3": 7.09, "volume_Å3_per_atom": 31.65, "magnetic_order": "none", "formation_energy_with_spin_orbit_eV_per_atom": -1.689, "band_gap_with_spin_orbit_eV": 0.0, "states_at_fermi_level_with_spin_orbit_per_eV_per_atom": 0.37, "dimensions_of_bonding": 3, "is_polar": false, "nearest_neighbours_Å": {"La–As": 3.07, "La–S": 3.07, "La–Bi": 3.25}, "neighbours": {"La1": "1 S at 3.07 Å, 2 As at 3.08 Å and 3 Bi (1 at 3.25 and 2 at 3.26 Å)", "La2": "1 As at 3.07 Å, 2 S at 3.08 Å and 3 Bi (1 at 3.25 and 2 at 3.26 Å)", "Bi1": "6 La (2 at 3.25 and 4 at 3.26 Å) [octahedron, angles 87 to 93°]", "Bi2": "6 La (2 at 3.25 and 4 at 3.26 Å) [octahedron, angles 86 to 94°]", "As": "6 La (2 at 3.07 and 4 at 3.08 Å) [AsLa₆ octahedron, angles 87 to 93°]", "S": "6 La (2 at 3.07 and 4 at 3.08 Å) [SLa₆ octahedron, angles 86 to 94°]"}, "lowest_mixture_of_other_formulas": [{"formula": "LaBi", "space_group": "Fm-3m", "share_of_atoms": 0.5, "formation_energy_eV_per_atom": -1.305, "structure_is_from": "the Materials Project"}, {"formula": "La3As2S", "space_group": "Immm", "share_of_atoms": 0.25, "formation_energy_eV_per_atom": -2.078, "structure_is_from": "Alexandria"}, {"formula": "La3AsS2", "space_group": "Immm", "share_of_atoms": 0.25, "formation_energy_eV_per_atom": -2.275, "structure_is_from": "Alexandria"}], "energy_above_that_mixture_meV_per_atom": 48}, "notes_on_the_results": {"notes": ["Through its 2 As and 1 S, La1 shares edges with 3 La, and corners with 9 La (La–As/S–La 93 to 180°). Through its 1 As and 2 S, La2 shares edges with 3 La, and corners with 9 La (La–As/S–La 93 to 180°). That count leaves out Bi.", "The formation energy is relative to double hcp La, rhombohedral Bi, grey As and orthorhombic S₈.", "No lower state came from starting with parallel spins."], "on_the_method": {"known_error": "On compounds with a large volume per atom in our tests, it missed measured formation enthalpies by 0.06 eV per atom and volumes by 1.7% on average. Its competing phases and elements may have used any of our builds. Put on one zero, their energies agreed within 0.13 meV per atom in nine of ten, but about one magnetic run in fifty ended in another state."}}, "run_times": {"relaxation_and_ground_state": ["The learned potential PET-MAD, first guess at the structure, which DFT may not use (16 atoms): 10 s on 4 vCPUs (AMD EPYC).", "r²SCAN+rVV10 single point, 2 runs (16 atoms): 22 s (3×3×3 k-mesh, spin-polarised) and 31 s (72 k-points, light settings) on 4 vCPUs (Intel Xeon).", "r²SCAN+rVV10 single point, 3 runs (16 atoms): from 13 s (72 k-points, spin-polarised, light settings) to 20 s (192 k-points) on 16 vCPUs (Intel Xeon), summing to 47 s.", "r²SCAN+rVV10 relaxation (16 atoms, 72 k-points, 4 steps): 24 s on 16 vCPUs (Intel Xeon).", "r²SCAN+rVV10 single point with band energies (16 atoms, 5×5×5 k-mesh, bands at 95 k-points): 17 s on 16 vCPUs (AMD EPYC).", "r²SCAN+rVV10 single point with density of states (16 atoms, 48 k-points, 384-point k-mesh for the density of states): 19 s on 16 vCPUs (Intel Xeon).", "r²SCAN+rVV10+SOC single point with density of states (16 atoms, 48 k-points, 384-point k-mesh for the density of states): 59 s on 16 vCPUs (Intel Xeon).", "Together these used 48 vCPU-minutes."]}}